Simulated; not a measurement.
{"material": "amorphous Hf₂Tb₂O₇ on monolayer MoS₂", "family": "amorphous insulators on monolayer channels", "design": {"channel": "MoS2", "host": "Hf", "guest": "Tb", "share": 0.5, "nitrogen": 0}, "what": "one periodic stack of amorphous Hf₂Tb₂O₇ and monolayer MoS₂, with two interfaces", "formula": "Hf20Mo12Tb20H8O74S24", "method": "A stack is periodic, with one perfect trigonal prismatic sheet of 12 formula units between the two faces of a film of the insulator. The film was melted and quenched alone by the learned potential PET-MAD, with every mass set to 25 u, and four hydrogens on each face, which extra anions balance (two H₂O in an oxide). Restraints kept it within 21 Å, the anions apart, and each hydrogen on an anion near its face. That potential, with D3's dispersion, laid the sheet on the film and set the stack's height. Then r²SCAN+rVV10 relaxed its atoms for up to about eight steps at Γ, and r²SCAN at one other k-point lined up the sheet and the film's middle by the potentials at their atoms. The insulator's edges are medians over 6 cells of the glass alone, which PET-MAD quenched and r²SCAN relaxed. They are from PBE0 with 1/ε∞ of exact exchange, in one snapshot of PET-MAD's zero-point and 300 K vibrations. The sheet is cut from the 2H crystal, as r²SCAN+rVV10 relaxes that. Its edges are the free sheet's in HSE06, each moved as spin–orbit coupling moves r²SCAN's. The code is our DFT code, but for the crystal, the spin–orbit shifts and the glass's ε∞, which are VASP's.", "check_against_measurements": {"summary": "This method failed its check, against 20 barriers for holes by photoemission on MoS₂ and WS₂ of one or more layers. A change of insulator was 1.31 eV off (root mean square), where 0.5 was allowed and predicting no change gives 1.28. The values were 1.0 eV off, and the worst, one each of TiO₂ and ZnO, 2.5 eV. Three changes of channel on silica were 0.95 eV off, against 0.57. Six conduction edges by internal photoemission were from 0.4 eV too low to 1.4 eV too high. These figures are from before hydrogen was tethered to the anions in the melt. The channel's gap, which the barrier for electrons subtracts, is unchecked, as are the density, the permittivity and the bonds.", "properties": {}}, "known_limit": "Where our DFT code holds a lanthanide's 4f shell in the core, it uses pslibrary's PAW files with an added f projector. That projector was set by agreement with VASP, so a repeat in VASP isn't wholly independent.", "caveats": ["The barriers rest on the dipoles of the film's faces, which the potential and the assumed amount of hydrogen set, and the standard errors leave that out. The potential feels no long-range field, and nothing keeps a film unpolarised. So a stack's barriers are for the film's middle, between faces whose own can differ by 2 eV. An insulator that is grown on a sheet may meet it quite differently, and its screening of the sheet's gap isn't included.", "A stack has a gap if r²SCAN gives it over 0.3 eV at its one k-point. The others are averaged in, and the mean is unsound if they are the majority.", "The learned potential treated Tb as Y. DFT has Tb with its 4f shell in the core, so the edges leave out any 4f levels.", "By our own rule, a cell is partly crystallised if its cations' strongest Bragg peak is over half a perfect crystal's. Glassy ones have 0.15 to 0.4 of it, and some lie between.", "The hybrid's gaps of these glasses can miss those of real films by about 2 eV either way. Silica's is 9.9 eV against a measured 8.9 (Afanas'ev and Stesmans, 2000).", "The quick quench leaves defects in some films, such as molecules of water, or silicon with under four anions."], "against_photoemission": "This very pair wasn't compared. In the check's Hf₀.₆₄Al₀.₃₆O₁.₈₂ on multilayer MoS₂, the barrier for holes is 0.34 eV below one group's measured value. In the check's HfO₂ on multilayer MoS₂, the barrier for holes is 0.19 eV above the median of 2 series of measurements (whose values span 0.2 eV). This design may miss by another amount.", "this_stack": {"electron_barrier_ev": 3.472, "hole_barrier_ev": 0.451, "r2scan_gap_at_one_k_point_ev": 1.298}, "mean_of_all_stacks": {"electron_barrier_ev": 3.179, "hole_barrier_ev": 0.745, "percent_with_a_gap": 100.0}, "partly_crystallised": false, "strongest_bragg_peak_of_the_cations": 0.421, "closest_pair_across_without_hydrogen": {"atoms": "S–O", "angstrom": 2.93}, "hydrogens_on_no_anion": 0, "oxygens_with_two_or_more_hydrogens": 1, "quench_ps": 14.1, "structure_from_learned_potential": {"lattice_angstrom": [[11.0, 0.0, 0.0], [-5.5, 9.526, 0.0], [0.0, 0.0, 24.342]], "sites_fractional": [["Mo", 0.1606, 0.6604, 0.0695], ["S", 0.8262, 0.3267, 0.0058], ["S", 0.8265, 0.326, 0.1335], ["Mo", 0.3281, 0.9951, 0.0693], ["S", 0.9927, 0.6598, 0.0059], ["S", 0.991, 0.6564, 0.1323], ["Mo", 0.1594, 0.1633, 0.0689], ["S", 0.8275, 0.8282, 0.0073], ["S", 0.8278, 0.8289, 0.1344], ["Mo", 0.3279, 0.4955, 0.0697], ["S", 0.9922, 0.1609, 0.0051], ["S", 0.9916, 0.1609, 0.1325], ["Mo", 0.4941, 0.8279, 0.0697], ["S", 0.161, 0.4942, 0.0058], ["S", 0.1601, 0.4933, 0.1335], ["Mo", 0.4949, 0.3282, 0.0703], ["S", 0.1602, 0.9948, 0.0057], ["S", 0.1618, 0.9995, 0.1319], ["Mo", 0.6602, 0.6599, 0.0709], ["S", 0.329, 0.3298, 0.0059], ["S", 0.327, 0.3287, 0.1334], ["Mo", 0.8257, 0.9944, 0.0697], ["S", 0.4946, 0.6613, 0.0063], ["S", 0.4932, 0.662, 0.1341], ["Mo", 0.6603, 0.1601, 0.0696], ["S", 0.3275, 0.8276, 0.0056], ["S", 0.3272, 0.8281, 0.1335], ["Mo", 0.8247, 0.4914, 0.0696], ["S", 0.4945, 0.1622, 0.0059], ["S", 0.4939, 0.1607, 0.1335], ["Mo", 0.9934, 0.8272, 0.0699], ["S", 0.6596, 0.4929, 0.0066], ["S", 0.6607, 0.493, 0.1347], ["Mo", 0.9927, 0.3269, 0.0693], ["S", 0.6597, 0.9936, 0.0056], ["S", 0.66, 0.9943, 0.1336], ["Tb", 0.9181, 0.7951, 0.4032], ["O", 0.0226, 0.5347, 0.3696], ["O", 0.1103, 0.8294, 0.2338], ["Hf", 0.7368, 0.1155, 0.6361], ["Tb", 0.0538, 0.9716, 0.2814], ["O", 0.5644, 0.7003, 0.6504], ["O", 0.7341, 0.7137, 0.7273], ["O", 0.083, 0.1244, 0.561], ["O", 0.6504, 0.2154, 0.3146], ["O", 0.4277, 0.8326, 0.5079], ["O", 0.3482, 0.6275, 0.7182], ["Tb", 0.3199, 0.5153, 0.7981], ["O", 0.5033, 0.9784, 0.386], ["Hf", 0.2646, 0.2046, 0.3785], ["O", 0.9794, 0.7991, 0.591], ["O", 0.1061, 0.8228, 0.455], ["Hf", 0.4787, 0.0194, 0.5507], ["Hf", 0.385, 0.496, 0.6638], ["Hf", 0.5287, 0.2626, 0.4596], ["O", 0.2874, 0.0346, 0.6676], ["O", 0.0631, 0.7726, 0.8059], ["Tb", 0.5802, 0.8069, 0.7277], ["O", 0.4607, 0.6382, 0.3777], ["Tb", 0.5252, 0.3342, 0.5902], ["Tb", 0.8318, 0.3026, 0.4987], ["O", 0.7399, 0.0173, 0.7855], ["Hf", 0.1323, 0.5644, 0.6909], ["Hf", 0.8467, 0.3487, 0.3597], ["O", 0.5428, 0.6893, 0.8071], ["O", 0.7252, 0.3355, 0.4209], ["Tb", 0.0556, 0.6345, 0.2882], ["Tb", 0.8304, 0.6105, 0.5362], ["O", 0.4062, 0.413, 0.7392], ["O", 0.1486, 0.6595, 0.6199], ["O", 0.5615, 0.8673, 0.2774], ["Tb", 0.2523, 0.3591, 0.518], ["O", 0.6705, 0.3863, 0.5237], ["Tb", 0.7165, 0.4909, 0.7165], ["O", 0.835, 0.4736, 0.2954], ["O", 0.5883, 0.1246, 0.4884], ["Tb", 0.1811, 0.6913, 0.5019], ["Hf", 0.6285, 0.1337, 0.7669], ["O", 0.2496, 0.3599, 0.3457], ["Hf", 0.6343, 0.7384, 0.3068], ["O", 0.8089, 0.2893, 0.8011], ["Hf", 0.4975, 0.8104, 0.4263], ["Hf", 0.0392, 0.9283, 0.7641], ["O", 0.7093, 0.6646, 0.8982], ["O", 0.0602, 0.8047, 0.3386], ["O", 0.9656, 0.5291, 0.518], ["O", 0.691, 0.8929, 0.377], ["O", 0.6014, 0.0129, 0.7013], ["O", 0.2882, 0.7323, 0.413], ["Hf", 0.6447, 0.0326, 0.328], ["O", 0.3287, 0.0986, 0.4334], ["O", 0.2357, 0.5232, 0.4854], ["Hf", 0.9392, 0.1168, 0.4164], ["Hf", 0.7289, 0.7018, 0.8202], ["O", 0.3177, 0.8424, 0.2906], ["Tb", 0.2819, 0.4253, 0.2618], ["O", 0.3301, 0.286, 0.6477], ["Tb", 0.5275, 0.7264, 0.5585], ["O", 0.7624, 0.6299, 0.4567], ["Hf", 0.2702, 0.8549, 0.7893], ["O", 0.1601, 0.3093, 0.8384], ["Hf", 0.337, 0.1911, 0.7192], ["Tb", 0.9538, 0.5272, 0.8044], ["Tb", 0.9678, 0.2225, 0.7771], ["O", 0.276, 0.0902, 0.3194], ["O", 0.7514, 0.7892, 0.5619], ["O", 0.8059, 0.079, 0.4801], ["O", 0.5191, 0.539, 0.2688], ["O", 0.8479, 0.9792, 0.6398], ["O", 0.2509, 0.0321, 0.7812], ["O", 0.1876, 0.5365, 0.2861], ["O", 0.101, 0.4578, 0.7692], ["O", 0.1505, 0.213, 0.4479], ["Tb", 0.1967, 0.5056, 0.3896], ["Tb", 0.6196, 0.4186, 0.3062], ["O", 0.7137, 0.5491, 0.6291], ["O", 0.8898, 0.2012, 0.5774], ["O", 0.2575, 0.9013, 0.5612], ["O", 0.7007, 0.6226, 0.3554], ["O", 0.853, 0.1631, 0.3454], ["O", 0.1785, 0.4249, 0.6517], ["Hf", 0.5713, 0.5621, 0.4247], ["O", 0.4507, 0.4014, 0.4781], ["O", 0.8906, 0.8998, 0.8154], ["O", 0.6066, 0.1834, 0.609], ["O", 0.1126, 0.1945, 0.2468], ["O", 0.6195, 0.9563, 0.5828], ["Tb", 0.0597, 0.1887, 0.6459], ["O", 0.4202, 0.4941, 0.5811], ["O", 0.9958, 0.8406, 0.6908], ["O", 0.4721, 0.9887, 0.8081], ["Tb", 0.2704, 0.9113, 0.378], ["O", 0.1055, 0.1321, 0.7318], ["O", 0.2605, 0.6877, 0.8374], ["O", 0.8961, 0.2185, 0.6936], ["O", 0.9347, 0.531, 0.716], ["Hf", 0.8079, 0.7751, 0.643], ["O", 0.9746, 0.3174, 0.4264], ["O", 0.7614, 0.5423, 0.8029], ["O", 0.572, 0.7103, 0.4742], ["O", 0.3977, 0.1669, 0.5354], ["O", 0.2214, 0.7778, 0.7155], ["O", 0.8238, 0.8434, 0.28], ["O", 0.9432, 0.9508, 0.4742], ["O", 0.5507, 0.2542, 0.7309], ["O", 0.0358, 0.0354, 0.3684], ["Hf", 0.867, 0.0034, 0.5419], ["Hf", 0.1531, 0.8422, 0.6364], ["Tb", 0.1678, 0.0125, 0.5046], ["O", 0.4922, 0.3493, 0.3826], ["H", 0.1076, 0.8273, 0.1945], ["H", 0.2887, 0.8791, 0.2599], ["H", 0.4045, 0.8371, 0.2807], ["H", 0.0251, 0.1947, 0.2447], ["H", 0.1737, 0.2548, 0.8659], ["H", 0.3052, 0.7211, 0.8726], ["H", 0.735, 0.9839, 0.8224], ["H", 0.7138, 0.7011, 0.9342]]}, "structure_after_r2scan": {"lattice_angstrom": [[11.0, 0.0, 0.0], [-5.5, 9.526, 0.0], [0.0, 0.0, 24.342]], "sites_fractional": [["Mo", 0.1405, 0.6704, 0.065], ["S", 0.8062, 0.3363, 0.0008], ["S", 0.8073, 0.337, 0.1295], ["Mo", 0.3073, 0.0043, 0.0656], ["S", 0.973, 0.6705, 0.0009], ["S", 0.9716, 0.6672, 0.1287], ["Mo", 0.1399, 0.1716, 0.0657], ["S", 0.8082, 0.8394, 0.0033], ["S", 0.808, 0.8376, 0.1308], ["Mo", 0.3077, 0.5049, 0.0655], ["S", 0.9732, 0.1701, 0.0012], ["S", 0.9734, 0.1724, 0.1297], ["Mo", 0.4746, 0.8373, 0.0656], ["S", 0.1413, 0.5044, 0.0008], ["S", 0.14, 0.5041, 0.1294], ["Mo", 0.474, 0.3371, 0.0666], ["S", 0.1405, 0.0046, 0.0016], ["S", 0.1406, 0.0064, 0.1293], ["Mo", 0.6409, 0.6701, 0.0665], ["S", 0.3079, 0.3376, 0.0018], ["S", 0.3067, 0.3384, 0.1302], ["Mo", 0.8071, 0.0048, 0.0664], ["S", 0.4753, 0.6709, 0.0016], ["S", 0.474, 0.6708, 0.1304], ["Mo", 0.6403, 0.1701, 0.0657], ["S", 0.308, 0.8379, 0.0012], ["S", 0.3079, 0.8367, 0.1293], ["Mo", 0.8059, 0.5026, 0.0651], ["S", 0.4738, 0.1711, 0.0018], ["S", 0.474, 0.1697, 0.1304], ["Mo", 0.9741, 0.8373, 0.0658], ["S", 0.6384, 0.502, 0.0022], ["S", 0.6414, 0.5034, 0.1306], ["Mo", 0.9738, 0.3376, 0.0649], ["S", 0.6411, 0.0039, 0.0016], ["S", 0.6401, 0.004, 0.1304], ["Tb", 0.9193, 0.7922, 0.4038], ["O", 0.0377, 0.5228, 0.3659], ["O", 0.1205, 0.8301, 0.2318], ["Hf", 0.7456, 0.113, 0.6374], ["Tb", 0.0589, 0.9666, 0.2823], ["O", 0.5743, 0.697, 0.6526], ["O", 0.7467, 0.7188, 0.7301], ["O", 0.0881, 0.1219, 0.5618], ["O", 0.657, 0.2092, 0.3157], ["O", 0.4372, 0.8324, 0.5092], ["O", 0.3555, 0.6253, 0.7194], ["Tb", 0.3284, 0.5147, 0.7999], ["O", 0.5041, 0.9696, 0.387], ["Hf", 0.2667, 0.2001, 0.3794], ["O", 0.9927, 0.8082, 0.5906], ["O", 0.1054, 0.8145, 0.4574], ["Hf", 0.488, 0.0169, 0.552], ["Hf", 0.3922, 0.4937, 0.6654], ["Hf", 0.5321, 0.2595, 0.4609], ["O", 0.2971, 0.0335, 0.6693], ["O", 0.0701, 0.7722, 0.8071], ["Tb", 0.5866, 0.8073, 0.7287], ["O", 0.4575, 0.6268, 0.3806], ["Tb", 0.5338, 0.3315, 0.593], ["Tb", 0.8331, 0.2981, 0.5019], ["O", 0.7474, 0.0169, 0.7858], ["Hf", 0.1383, 0.5617, 0.6924], ["Hf", 0.852, 0.3432, 0.3614], ["O", 0.553, 0.6916, 0.8093], ["O", 0.7284, 0.3356, 0.4213], ["Tb", 0.0595, 0.6264, 0.2869], ["Tb", 0.8376, 0.6108, 0.5371], ["O", 0.4167, 0.4131, 0.7403], ["O", 0.1507, 0.6563, 0.6214], ["O", 0.5671, 0.8637, 0.2774], ["Tb", 0.2602, 0.3512, 0.5232], ["O", 0.6752, 0.3846, 0.5249], ["Tb", 0.7234, 0.4891, 0.7189], ["O", 0.8381, 0.4696, 0.2978], ["O", 0.5927, 0.122, 0.4892], ["Tb", 0.1873, 0.6887, 0.5071], ["Hf", 0.6352, 0.1331, 0.7682], ["O", 0.2456, 0.3521, 0.345], ["Hf", 0.6384, 0.7329, 0.3066], ["O", 0.8141, 0.2886, 0.8031], ["Hf", 0.4985, 0.8028, 0.4275], ["Hf", 0.0436, 0.9256, 0.7652], ["O", 0.7197, 0.6672, 0.9006], ["O", 0.062, 0.7982, 0.3388], ["O", 0.9705, 0.5248, 0.5201], ["O", 0.69, 0.8805, 0.3768], ["O", 0.6083, 0.014, 0.7022], ["O", 0.2879, 0.7223, 0.4179], ["Hf", 0.6483, 0.0254, 0.3297], ["O", 0.3284, 0.0942, 0.4354], ["O", 0.2458, 0.5213, 0.4935], ["Hf", 0.9464, 0.1162, 0.4193], ["Hf", 0.7387, 0.7043, 0.8207], ["O", 0.3183, 0.8351, 0.2932], ["Tb", 0.2846, 0.4161, 0.2614], ["O", 0.3283, 0.2811, 0.6498], ["Tb", 0.5326, 0.7212, 0.5592], ["O", 0.766, 0.6259, 0.4577], ["Hf", 0.2768, 0.8553, 0.7904], ["O", 0.17, 0.3052, 0.8389], ["Hf", 0.3418, 0.1887, 0.7208], ["Tb", 0.9616, 0.5259, 0.8079], ["Tb", 0.9747, 0.2198, 0.7788], ["O", 0.2811, 0.0877, 0.3203], ["O", 0.7583, 0.787, 0.5631], ["O", 0.8078, 0.0737, 0.4814], ["O", 0.5236, 0.5336, 0.2684], ["O", 0.8527, 0.9774, 0.6424], ["O", 0.256, 0.031, 0.7825], ["O", 0.1902, 0.533, 0.272], ["O", 0.1086, 0.457, 0.7712], ["O", 0.1577, 0.2237, 0.4477], ["Tb", 0.2003, 0.4906, 0.3998], ["Tb", 0.6216, 0.4108, 0.3086], ["O", 0.7275, 0.552, 0.6311], ["O", 0.8979, 0.1985, 0.5786], ["O", 0.2672, 0.8978, 0.5635], ["O", 0.7018, 0.6174, 0.3563], ["O", 0.8561, 0.156, 0.3492], ["O", 0.1864, 0.4256, 0.652], ["Hf", 0.5745, 0.5577, 0.426], ["O", 0.4562, 0.3987, 0.4805], ["O", 0.8996, 0.9032, 0.8179], ["O", 0.6188, 0.1832, 0.6092], ["O", 0.1156, 0.1841, 0.2415], ["O", 0.6282, 0.9534, 0.5843], ["Tb", 0.0679, 0.188, 0.6468], ["O", 0.4347, 0.49, 0.5839], ["O", 0.0032, 0.8364, 0.692], ["O", 0.4792, 0.9888, 0.8093], ["Tb", 0.27, 0.902, 0.3811], ["O", 0.1109, 0.1289, 0.7333], ["O", 0.2711, 0.6891, 0.8382], ["O", 0.9052, 0.2209, 0.6948], ["O", 0.9419, 0.5299, 0.7187], ["Hf", 0.8162, 0.7747, 0.6442], ["O", 0.9746, 0.315, 0.4304], ["O", 0.7688, 0.5435, 0.8058], ["O", 0.5797, 0.7085, 0.4749], ["O", 0.404, 0.1637, 0.5375], ["O", 0.2292, 0.775, 0.7172], ["O", 0.8273, 0.837, 0.2792], ["O", 0.9508, 0.9524, 0.4749], ["O", 0.5566, 0.2524, 0.7319], ["O", 0.0411, 0.0327, 0.37], ["Hf", 0.8716, 0.0005, 0.5428], ["Hf", 0.1605, 0.8415, 0.6382], ["Tb", 0.1723, 0.0045, 0.5083], ["O", 0.4923, 0.3445, 0.385], ["H", 0.1289, 0.8374, 0.1926], ["H", 0.2867, 0.8701, 0.2624], ["H", 0.4031, 0.8288, 0.282], ["H", 0.0274, 0.1836, 0.2404], ["H", 0.1888, 0.2437, 0.8608], ["H", 0.3248, 0.7269, 0.8715], ["H", 0.7491, 0.982, 0.822], ["H", 0.6958, 0.7164, 0.9271]]}, "definitions": "The barrier for holes is the channel's valence edge less the insulator's, and that for electrons is the insulator's conduction edge less the channel's. By our own rule, the glass's valence edge passes over one filled level for every 20 anions, which in oxides usually puts it 0.2 to 0.7 eV under the highest, and with nitrogen can put it further. Its conduction edge passes over up to as many empty levels that are spread over fewer than ten atoms.", "run_times": ["r²SCAN and HSE06 on the channel in our DFT code, 2 runs (3 to 12 atoms): 8 to 30 s each on 16 vCPUs (AMD EPYC, Intel Xeon).", "melt, quench and vibrations of the glass with PET-MAD, 6 runs (99 atoms): 1,661 to 1,949 s each on 4 vCPUs (AMD EPYC).", "r²SCAN relaxation of the glass in our DFT code, 6 runs (99 atoms): 117 to 983 s each on 16 vCPUs (AMD EPYC, Intel Xeon).", "levels of the glass in our DFT code, once with HSE06 and twice with dielectric-dependent PBE0, 6 runs (99 atoms): 325 to 671 s each on 16 vCPUs (AMD EPYC, Intel Xeon).", "melt and quench of the film with PET-MAD, 16 runs (122 atoms): 697 to 2,411 s each on 4 vCPUs (AMD EPYC, Intel Xeon).", "relaxation of the sheet on the film with PET-MAD and D3, 16 runs (158 atoms): 283 to 1,664 s each on 4 vCPUs (AMD EPYC, Intel Xeon).", "r²SCAN+rVV10 relaxation of the stack in our DFT code, 16 runs (158 atoms): 76 to 209 s each on 16 vCPUs (AMD EPYC)."]}